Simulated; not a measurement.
{"formula": "CsCdMoF6", "space_group": "Imma", "property": "Bader charges", "method": {"name": "r²SCAN+U (U = 2.7 eV on Mo), with Bader's analysis of the density", "program": "our DFT code", "known_error": "In our tests on over 100 crystals, our DFT code's and VASP's mean charges of an element differed by 0.01 e in the median, and by about 0.3 e at most, in perchlorates, where our DFT code's match a calculation with all the electrons."}, "notes": ["A Bader charge is not an oxidation state: in a salt it's usually smaller, and in an alloy it also counts how the atoms share the space.", "Our own script averages the atoms' charges, and gives any maximum of the density on a bond between two like atoms of a non-metal or metalloid to those atoms.", "The remaining notes are on the crystal's structure and ground state.", "The gap in r²SCAN+U may be too narrow, but a U on Mo or W can also open a gap in a crystal that is really a metal.", "r²SCAN+U can choose the wrong magnetic order, or give one to a crystal that really has none."], "values": {"mean_charges_e": {"Cs": 0.95, "Cd": 1.51, "Mo": 2.17, "F": -0.77}, "mean_basin_volumes_Å3": {"Cs": 42.1, "Cd": 14.4, "Mo": 13.0, "F": 16.5}}, "structure": {"cell": {"a": 7.802, "b": 7.828, "c": 11.139}, "sites": [["Cs", "4e", 0, 0.25, 0.6156], ["Cd", "4c", 0.25, 0.25, 0.25], ["Mo", "4a", 0, 0, 0], ["F", "4e", 0, 0.25, 0.3366], ["F", "4e", 0, 0.25, 0.9381], ["F", "16j", 0.1918, 0.0355, 0.1234]], "relaxed_in": "r²SCAN+U (U = 2.7 eV on Mo)", "starting_structure": "a calculated one from the Alexandria database"}, "ground_state": {"method": "r²SCAN+U", "program": "our DFT code", "energy_above_hull_meV_per_atom": 18, "magnetic_order": "antiferromagnetic"}, "run_times": {"this_property": ["Our DFT code, r²SCAN+U single point with Bader charges (18 atoms, 5×5×5 k-mesh, spin-polarised): 61 s on 16 vCPUs (Intel Xeon)."]}}